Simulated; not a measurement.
{"formula": "Se2S", "space_group": "P1", "property": "Seebeck coefficient against doping and temperature", "of": {"carriers": "electrons"}, "method": {"name": "Boltzmann equation at a constant relaxation time, on HSE06's bands with spin–orbit coupling, as our own script fitted them to its levels and r²SCAN's", "program": "The DFT code and BoltzTraP2 26.3.1", "known_error": "In our only tests with gaps over 1 eV in r²SCAN, on three oxides and TiCoSb, whose gaps reach 2.2 eV, it fell short of all 14 measured coefficients, typically by a third."}, "notes": ["BoltzTraP2 interpolated the bands from 654 k-points that symmetry leaves distinct, and misses further points near the edges by about 1 meV.", "Each mass is that of one parabolic band with as many electrons and the same conductivity or Seebeck coefficient.", "The values without an axis are for grains of all orientations side by side. In so low a symmetry the axes are the conductivity's principal ones, which are found anew at each doping and temperature.", "While one sign of carrier conducts, the coefficient depends on how the relaxation time changes with energy, and not on its length. The second set of values has scattering in proportion to the density of states, which in doped crystals missed measurements by more, nearly always falling short, and sometimes had the wrong sign.", "The highest power factor is sought among the dopings of 10¹⁷ to 10²¹ per cm³ that give the coefficient the carriers' own sign, and leave the Fermi level within 0.5 eV of the gap.", "Doping only moves the Fermi level in the static crystal's bands, which is crude at 10²¹ per cm³. Phonon drag and polarons are left out, and whether the crystal can be so doped or so heated isn't calculated.", "The remaining notes are on the crystal's structure and ground state.", "The gap in r²SCAN+rVV10 is typically 20 to 30% too narrow, by our tests."], "caution": "The crystal's structure or ground state is in some doubt; see the notes after the results.", "structure": {"cell": {"a": 5.68, "b": 5.726, "c": 5.584, "alpha": 81.74, "beta": 88.68, "gamma": 78.94}, "sites": [["Se", "1a", 0, 0, 0], ["Se", "1a", 0.0288, 0.5848, 0.1151], ["Se", "1a", 0.4522, 1.001, 0.5598], ["Se", "1a", 0.631, 0.5391, 0.1909], ["S", "1a", 0.0604, 0.0471, 0.6067], ["S", "1a", 0.5773, 0.6106, 0.5678]], "relaxed_in": "r²SCAN+rVV10", "starting_structure": "a calculated one from the Alexandria database"}, "values": {"net_doping_per_cm3": [1e+18, 1e+19, 1e+20, 1e+21], "seebeck_coefficient_microvolt_per_K": {"300 K": [-468, -277, -114, -28], "600 K": [-566, -369, -183, -58], "900 K": [-621, -423, -232, -88]}, "seebeck_coefficient_with_scattering_by_density_of_states_microvolt_per_K": {"300 K": [-377, -194, -75, 5], "600 K": [-498, -303, -134, -6], "900 K": [-558, -361, -175, -25]}, "seebeck_coefficient_by_axis_microvolt_per_K": {"best conducting": {"300 K": [-473, -282, -118, -24], "600 K": [-570, -373, -185, -50], "900 K": [-621, -423, -230, -77]}, "second": {"300 K": [-465, -274, -112, -24], "600 K": [-562, -366, -179, -51], "900 K": [-615, -417, -225, -77]}, "third": {"300 K": [-431, -240, -81, -94], "600 K": [-538, -343, -172, -153], "900 K": [-655, -460, -287, -188]}}, "conductivity_over_relaxation_time_1e18_per_ohm_m_s": {"300 K": [0.065, 0.64, 6.0, 42], "600 K": [0.059, 0.58, 5.6, 41], "900 K": [0.053, 0.53, 5.1, 40]}, "conductivity_over_relaxation_time_by_axis_1e18_per_ohm_m_s": {"best conducting": {"300 K": [0.12, 1.2, 12, 83], "600 K": [0.12, 1.1, 11, 80], "900 K": [0.11, 1.1, 10, 76]}, "second": {"300 K": [0.059, 0.58, 5.4, 34], "600 K": [0.052, 0.52, 4.9, 33], "900 K": [0.046, 0.46, 4.4, 32]}, "third": {"300 K": [0.013, 0.12, 0.82, 7.8], "600 K": [0.0086, 0.084, 0.7, 9.5], "900 K": [0.0078, 0.077, 0.74, 11]}}, "fermi_level_above_the_conduction_band_bottom_eV": {"300 K": [-0.07, 0.0, 0.09, 0.37], "600 K": [-0.2, -0.08, 0.06, 0.35], "900 K": [-0.36, -0.18, 0.02, 0.33]}, "conductivity_mass_in_electron_masses": {"300 K": [0.44, 0.44, 0.47, 0.67], "600 K": [0.48, 0.48, 0.51, 0.69], "900 K": [0.53, 0.53, 0.55, 0.71]}, "seebeck_mass_in_electron_masses": {"300 K": [0.82, 0.85, 0.91, 0.94], "600 K": [0.88, 0.88, 0.89, 0.99], "900 K": [0.9, 0.9, 0.9, 1.0]}, "highest_power_factor_over_relaxation_time_1e10_W_per_m_K2_s": {"300 K": 8.0, "600 K": 19, "900 K": 32}, "doping_at_that_power_factor_per_cm3": {"300 K": 7e+19, "600 K": 2e+20, "900 K": 3e+20}, "seebeck_coefficient_at_that_power_factor_microvolt_per_K": {"300 K": -136, "600 K": -152, "900 K": -147}, "gap_of_these_bands_eV": 1.95}, "ground_state": {"method": "r²SCAN+rVV10", "program": "dft", "energy_above_hull_meV_per_atom": 59, "magnetic_order": "none"}, "notes_on_the_results": {"notes": ["The bands are r²SCAN's, corrected by a fit to HSE06's own levels at 53 k-points. Near the edges the fit misses a point that is left out of it by about 5 meV, on average.", "The bands have a gap of 1.95 eV, against a gap of 1.35 eV in r²SCAN with spin–orbit coupling.", "Within 0.3 eV of their bottom, the conduction bands have minima at a point near k = (0.5, 0.29, 0.51) (2 valleys, in one spin–orbit branch) and at a point near k = (0.51, 0.29, 0.53) (2 valleys, in one spin–orbit branch, 0.04 eV higher). Here k is in the reciprocal axes of the conventional cell. Valleys with a barrier of under 15 meV between them count as one. Where the coupling parts the spins, a valley that is named for a point may lie beside it.", "The remaining notes are on the crystal's structure and ground state.", "The crystal's relaxation moved far from the starting structure.", "Another structure of this formula, one built by analogy with a form of TeSe₂, in space group C2, lies 24 meV per atom below the crystal."]}, "run_times": {"this_property": ["r²SCAN single point, 2 runs (6 atoms): 10 s (60 k-points) and 24 s (240 k-points) on 4 vCPUs (AMD EPYC).", "r²SCAN single point with band energies (6 atoms, 60 k-points, bands at 196 k-points): 11 s on 16 vCPUs (AMD EPYC).", "r²SCAN single point with band energies, 3 runs (6 atoms, 60 k-points): from 16 s (bands at 15 k-points) to 24 s (bands at 60 k-points) on 4 vCPUs (AMD EPYC), summing to 63 s.", "r²SCAN+SOC single point with band energies, 6 runs (6 atoms, 60 k-points): from 12 s (bands at 19 k-points) to 33 s (bands at 155 k-points) on 16 vCPUs (AMD EPYC), summing to 2.5 min.", "Gaussian-process model of a hybrid's correction to the bands, 3 runs: 7 to 8 s each on 4 vCPUs (Intel Xeon), summing to 23 s.", "HSE06+SOC single point with band energies, 2 runs (6 atoms, 36 k-points, light settings): 75 s (bands at 15 k-points) and 1.7 min (bands at 19 k-points) on 16 vCPUs (AMD EPYC).", "BoltzTraP2, band interpolation and Boltzmann transport (6 atoms, 16 bands, 654 irreducible k-points): 14 s on 4 vCPUs (Intel Xeon).", "BoltzTraP2, band interpolation and search for valleys (6 atoms, 16 bands, 654 irreducible k-points): 9 s on 4 vCPUs (Intel Xeon).", "Together these used 99 vCPU-minutes."]}}